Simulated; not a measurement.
{"guest": "S", "face": "Al₃Sc(111)", "about": "S in place of Sc, from the face inwards. That bears on whether it gathers at the face of a growing film of Al3Sc, or is buried in it. The face was cut from the crystal with a = 4.09 Å, with Al and Sc outermost.", "method": "Plane-wave PAW DFT in VASP 6.6.1, with its usual datasets at 450 eV. rev-vdW-DF2 made the structures, from the proposals of the learned potential PET-MAD. RPBE, BEEF-vdW and r²SCAN+rVV10 are single points on those, with all lengths scaled to each one's own lattice. The face is an ideal one, in a small cell with no other defect, and energies are electronic unless they say otherwise. The slab is Al54Sc18, 12.0 Å thick with its lowest 24 atoms held, in a cell of 0.87 nm² by 25.3 Å. Its k-mesh is 2×2 shifted for structures and 4×4 shifted for energies, which are extrapolated from a Gaussian smearing of 0.2 eV, and have a dipole correction. The slab's runs have no spin, and each state was tested for a magnet from one start in rev-vdW-DF2. Against rev-vdW-DF2's, lengths are +1.1% in RPBE, +0.1% in BEEF-vdW, -0.3% in r²SCAN+rVV10. The guest is counted from H2S less H2, in the gas, and the atom that it replaces from solid Sc, which needn't be in equilibrium with this compound.", "search": "One Sc atom was replaced in each of 3 of its planes. At each site, PET-MAD relaxed 32 starts up to 1.5 Å off the site, and DFT the lowest one or two that stayed within 2.4 Å of it and left the other atoms on theirs. Any structure in which whole planes of the film had slid was set aside, even if lower, since these values are for the unfaulted film. The guest may be lower between the atoms, on top of the face, or where a neighbour has filled the site, none of which is sought here, and nor is any barrier.", "known_errors": ["Our check against measurements, mostly quoted ones, had only lone atoms in pure metals, with no halogen and only two on a lattice site. It added the interstitials' zero-point energies. For the deepest H's energy against the enthalpy of solution in the bulk, in 14 cases (H), rev-vdW-DF2 was off by a mean 0.11 eV (24% of their mean size), and by 21% in the changes between them, which met our mark. The first figure is 42% in RPBE, 52% in BEEF-vdW and 23% in r²SCAN+rVV10. For the face's state against the deepest, beside the enthalpy of segregation, in 15 cases (C, S, Si and H), rev-vdW-DF2 was off by a mean 0.29 eV (23% of their mean size), and by 56% in the changes between them, which missed our mark. The first figure is 25% in RPBE, 25% in BEEF-vdW and 30% in r²SCAN+rVV10. Those on a lattice site were off by 0.70 eV (50%) and 0.75 eV (79%), against measurements that we had marked beforehand as weak.", "In random samples, the differences between a case's states and tops moved by a mean 0.01 eV (1% of their mean size) and at most 0.10 eV, in 174 cases, with two more k-points each way in rev-vdW-DF2. Lone atoms' formation energies then moved by a mean 0.01 eV (1% of their mean size) and at most 0.14 eV, in 171 cases. The Bader charges' grid wasn't tested.", "Our DFT code, a second code with its own datasets, differed on the energies between states and tops by a mean 0.02 eV (1% of their mean size) and at most 0.14 eV, in 122 cases, and in r²SCAN+rVV10 by a mean 0.02 eV (1% of their mean size) and at most 0.15 eV, in 122 cases. It didn't repeat the formation energies.", "On lattice sites, a larger slab moved those differences in rev-vdW-DF2 by a mean 0.11 eV (13% of their mean size) and at most 0.53 eV, in 18 cases, and the formation energies by a mean 0.09 eV (5% of their mean size) and at most 0.59 eV, in 20 cases.", "Between the atoms, a larger slab moved those differences in rev-vdW-DF2 by a mean 0.08 eV (4% of their mean size) and at most 0.37 eV, in 9 cases, and the formation energies by a mean 0.05 eV (4% of their mean size) and at most 0.20 eV, in 9 cases.", "With three times the starts, on the same potential, 1 of 119 states and 1 of 15 tops were new or over 0.05 eV lower."], "sites": [{"site_under_the_outermost_atoms_Å": 0.2, "the_guest_lies": "beside or over the vacancy, rather than in it", "formation_energy_eV": {"rev-vdW-DF2": 0.58, "RPBE": 1.0, "BEEF-vdW": 0.7, "r²SCAN+rVV10": 0.8, "range": "0.42 eV, 55% of their mean size", "signs": "agree"}, "energy_over_that_at_4.9_Å_eV": {"rev-vdW-DF2": -1.68, "RPBE": -1.77, "BEEF-vdW": -1.94, "r²SCAN+rVV10": -2.0, "range": "0.32 eV, 17% of their mean size", "signs": "agree"}, "in_rev-vdW-DF2": {"move_off_the_site_Å": 1.83, "height_over_the_clean_face's_outermost_atoms_Å": 1.07, "nearest_neighbours_Å": {"Al": [2.27, 2.28]}, "bader_charge_e": -1.43, "largest_move_of_a_film_atom_Å": 0.19, "it_and_its_neighbours_Å": "S 0.00 0.00 1.07; Al 1.29 1.50 -0.05; Al 1.29 -1.51 -0.03"}}, {"site_under_the_outermost_atoms_Å": 2.6, "the_guest_lies": "beside or over the vacancy, rather than in it", "formation_energy_eV": {"rev-vdW-DF2": 1.42, "RPBE": 2.01, "BEEF-vdW": 1.8, "r²SCAN+rVV10": 1.94, "range": "0.59 eV, 33% of their mean size", "signs": "agree"}, "energy_over_that_at_4.9_Å_eV": {"rev-vdW-DF2": -0.84, "RPBE": -0.76, "BEEF-vdW": -0.84, "r²SCAN+rVV10": -0.86, "range": "0.10 eV, 12% of their mean size", "signs": "agree"}, "in_rev-vdW-DF2": {"move_off_the_site_Å": 1.34, "height_over_the_clean_face's_outermost_atoms_Å": -1.68, "nearest_neighbours_Å": {"Al": [2.37, 2.38, 2.54, 2.57], "Sc": [2.67]}, "bader_charge_e": -1.76, "largest_move_of_a_film_atom_Å": 0.41, "it_and_its_neighbours_Å": "S 0.00 0.00 -1.68; Al -2.09 0.54 -2.64; Al 0.60 2.09 -2.64; Al -1.21 -0.91 0.36; Al 1.41 0.60 0.37; Sc -1.14 1.98 -0.29"}}, {"site_under_the_outermost_atoms_Å": 4.9, "the_guest_lies": "beside or over the vacancy, rather than in it", "formation_energy_eV": {"rev-vdW-DF2": 2.26, "RPBE": 2.77, "BEEF-vdW": 2.64, "r²SCAN+rVV10": 2.8, "range": "0.54 eV, 21% of their mean size", "signs": "agree"}, "in_rev-vdW-DF2": {"move_off_the_site_Å": 1.23, "height_over_the_clean_face's_outermost_atoms_Å": -4.12, "nearest_neighbours_Å": {"Al": [2.37, 2.37, 2.39, 2.4], "Sc": [2.75]}, "bader_charge_e": -1.9, "largest_move_of_a_film_atom_Å": 0.27, "it_and_its_neighbours_Å": "S 0.00 0.00 -4.12; Al -0.29 1.55 -2.36; Al -0.29 -1.57 -2.36; Al 1.59 1.53 -5.05; Al 1.57 -1.56 -5.04; Sc 2.30 -0.02 -2.62"}}], "run_times": ["rev-vdW-DF2 single points on a crystal at several volumes in VASP, 2 runs (2 to 4 atoms): 396 to 442 s each on 16 vCPUs (AMD EPYC).", "RPBE single points on a crystal at several volumes in VASP, 2 runs (2 to 4 atoms): 30 to 56 s each on 16 vCPUs (AMD EPYC).", "BEEF-vdW single points on a crystal at several volumes in VASP, 2 runs (2 to 4 atoms): 408 to 589 s each on 16 vCPUs (AMD EPYC).", "r²SCAN+rVV10 single points on a crystal at several volumes in VASP, 2 runs (2 to 4 atoms): 170 to 231 s each on 16 vCPUs (AMD EPYC).", "a search with the learned potential PET-MAD, 4 runs (72 atoms): 64 to 87 s each on 16 vCPUs (AMD EPYC).", "rev-vdW-DF2 relaxation of a slab in VASP, with the learned potential PET-MAD choosing the steps, 8 runs (72 atoms): 397 to 570 s each on 16 vCPUs (AMD EPYC, Intel Xeon).", "rev-vdW-DF2 single point on a slab in VASP, with Bader's charges by critic2, 4 runs (72 atoms): 476 to 696 s each on 16 vCPUs (AMD EPYC, Intel Xeon).", "RPBE, BEEF-vdW and r²SCAN+rVV10 single points on a slab in VASP, 4 runs (72 atoms): 2,047 to 4,503 s each on 16 vCPUs (AMD EPYC, Intel Xeon).", "rev-vdW-DF2 test for spin in VASP, 4 runs (72 atoms): 769 to 5,163 s each on 16 vCPUs (AMD EPYC, Intel Xeon).", "rev-vdW-DF2 relaxation of a molecule, and its single points in four functionals, in VASP, 2 runs (2 to 3 atoms): 132 to 206 s each on 16 vCPUs (AMD EPYC)."]}